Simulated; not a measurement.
{"formula": "Hf3Zr3Co4", "space_group": "Amm2", "property": "Bader charges", "method": {"name": "r²SCAN, with Bader's analysis of the density", "program": "our DFT code", "known_error": "In our tests on over 100 crystals, our DFT code's and VASP's mean charges of an element differed by 0.01 e in the median, and by about 0.3 e at most, in perchlorates, where our DFT code's match a calculation with all the electrons."}, "notes": ["Sites are numbered by element in the order of the structure's list, and are given only where an element's atoms differ by 0.05 e or more.", "A Bader charge is not an oxidation state: in a salt it's usually smaller, and in an alloy it also counts how the atoms share the space.", "Our own script averages the atoms' charges, and gives any maximum of the density on a bond between two like atoms of a non-metal or metalloid to those atoms.", "Electrons between the atoms, as in an electride, count as an atom's unless the density has a maximum there.", "The values leave out spin–orbit coupling.", "The remaining notes are on the crystal's structure and ground state.", "r²SCAN puts the magnetic metals Cr, Fe and Co too low in energy beside many of their compounds, so one that has been made can seem unstable, most of all where that element is among its competing phases.", "r²SCAN can give a metal moments that are too large, or that the real one lacks, and can choose the wrong order."], "caution": "The crystal's structure or ground state is in some doubt; see the notes after the results.", "structure": {"cell": {"a": 3.263, "b": 10.111, "c": 10.547}, "sites": [["Hf", "2a", 0, 0, 0], ["Hf", "4e", 0.5, 0.2333, 0.4492], ["Zr", "2a", 0, 0, 0.3205], ["Zr", "4d", 0, 0.1686, 0.7093], ["Co", "2b", 0.5, 0, 0.5456], ["Co", "2b", 0.5, 0, 0.8073], ["Co", "4e", 0.5, 0.1321, 0.1635]], "relaxed_in": "r²SCAN", "starting_structure": "a calculated one from the Alexandria database"}, "values": {"mean_charges_e": {"Hf": 0.85, "Zr": 1.23, "Co": -1.55}, "charges_of_unlike_sites_e": {"Hf1": 1.3, "Hf2": 0.62, "Co1": -1.36, "Co2": -1.68, "Co3": -1.59}, "mean_basin_volumes_Å3": {"Hf": 17.7, "Zr": 15.0, "Co": 18.9}}, "ground_state": {"method": "r²SCAN", "program": "our DFT code", "energy_above_hull_meV_per_atom": 168, "magnetic_order": "ferrimagnetic", "kind_of_order_is_decided_in_this_method": false}, "notes_on_the_results": {"notes": ["The remaining notes are on the crystal's structure and ground state.", "The crystal's relaxation moved far from the starting structure."]}, "run_times": {"this_property": ["Our DFT code, r²SCAN single point with Bader charges (10 atoms, 528 k-points, spin-polarised): 2.8 min on 16 vCPUs (Intel Xeon)."]}}